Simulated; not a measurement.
{"material": "amorphous Si₄₃Ca₃₉Al₁₈ oxide", "family": "silicate glasses and oxynitrides", "design": {"base": "Si", "second": "Al", "second_percent": 18, "third": "Ca", "third_percent": 39, "fourth": null, "fourth_percent": 0, "nitrogen": 0}, "nominal_atomic_percent": {"Al": 7.14, "Ca": 15.48, "O": 60.32, "Si": 17.06}, "method": "One cell of this glass, which learned potentials quenched from the melt and DFT then relaxed. One cell's values scatter about the glass's. Springs kept the hot anions from pairing. So fast a quench leaves more disorder than a real glass has, and the composition may really crystallise or unmix. VASP then calculated the cells in r²SCAN+rVV10 at one k-point, without spin. A cell counts as relaxed if no force is over 0.15 eV/Å. A learned potential proposes how the ions follow a strain or a field, and directions in which it slides are pinned. That can leave one cell's modulus a fifth too high. The moduli are Voigt's averages, an upper bound. Neighbours are counted within 1.32 times the cation's usual distance to its three nearest anions, and their means are over the cations. The mean bond length averages each kind of bond's median. The formation energy is from the elements' crystals and molecules, whose runs had their own cutoff and k-meshes, with no correction. The electrons' responses are plain r²SCAN's. The spectrum is of independent electrons on a finer mesh, with the empty bands raised by HSE06's shift. Tauc's line is fitted where α is 30,000 to 200,000 per cm, and no gap is given where it ends well below the cells' lowest transitions. The index is at 633 nm, from ε∞ in a finite field, with that spectrum's dispersion.", "check_against_measurements": {"summary": "Against measurements on dense films and bulk glasses of oxides and oxynitrides, this method's mean error, and its root-mean-square error in a change, were: density 1% low and 5% (45 cases); Young's modulus 18% low and 21% (29 cases); index 1% high and 3% (34 cases); dielectric constant κ 3% low and 37% (76 cases); Tauc gap 13% low and 23% (31 cases, and 1 with no value). Over amorphous materials of all sorts, they were 1% high and 2% for 50 bond lengths, and 1% high and 13% for 53 coordination numbers. No formation energy or thermal conductivity was compared.", "properties": {"density": {"bar": "met", "least_change_taken_as_resolved": "12%"}, "Young's modulus": {"bar": "missed, with an error in a change of 21% (23% among films), against a bar of 11% and 64% for predicting no change", "least_change_taken_as_resolved": "26%"}, "refractive index": {"bar": "missed, with an error in a change of 4.1% among films, against a bar of 3.5% and 19% for predicting no change", "least_change_taken_as_resolved": "7%"}, "dielectric constant κ": {"bar": "missed, with an error in a change of 37% (45% among films), against a bar of 15% and 90% for predicting no change", "least_change_taken_as_resolved": "45%"}, "Tauc gap": {"bar": "missed, with an error in a change of 23%, against a bar of 9% and 39% for predicting no change", "least_change_taken_as_resolved": "26%"}, "mean bond length": {"bar": "missed, with an error in a change of 2.7% among films, against a bar of 2% and 22% for predicting no change", "least_change_taken_as_resolved": "4%"}, "mean coordination number": {"bar": "missed, with an error in a change of 13% (15% among films), against a bar of 10% and 69% for predicting no change", "least_change_taken_as_resolved": "17%"}}}, "atoms_in_the_cell": {"Al": 8, "Ca": 15, "O": 61, "Si": 17}, "density_g_per_cm3": 2.796, "youngs_modulus_gpa": 80.454, "mean_coordination": 4.95, "mean_bond_length_angstrom": 2.027, "formation_energy_ev_per_atom": -3.206, "static_dielectric_constant": 8.23, "refractive_index": 1.625, "tauc_gap_ev": 6.264, "bulk_modulus_gpa": 61.946, "shear_modulus_gpa": 31.341, "electronic_dielectric_constant": 2.6, "hse06_gap_between_levels_at_gamma_ev": 5.556, "failures": [], "structure_from_the_learned_potential": {"cubic_cell_side_angstrom": 11.072, "positions_angstrom": {"Al": [[0.228, 0.335, 4.402], [5.835, 9.282, 10.526], [8.163, 8.777, 4.422], [10.215, 4.604, 9.961], [5.071, 6.935, 7.002], [2.376, 2.428, 4.572], [0.614, 10.127, 10.699], [1.529, 3.733, 7.309]], "Ca": [[5.288, 7.964, 3.795], [3.25, 8.599, 8.925], [10.886, 7.321, 7.25], [2.658, 5.953, 5.19], [7.086, 3.59, 8.105], [1.049, 10.818, 7.369], [8.012, 1.268, 5.796], [10.852, 7.876, 3.03], [1.559, 1.614, 1.556], [9.066, 1.351, 10.095], [2.975, 7.384, 1.855], [10.272, 3.895, 2.403], [4.128, 2.16, 6.922], [4.962, 0.503, 3.547], [4.538, 2.466, 10.864]], "O": [[10.171, 0.211, 5.76], [0.8, 7.386, 1.05], [11.061, 6.144, 9.766], [3.54, 1.265, 5.059], [10.223, 9.425, 7.614], [9.17, 4.672, 8.536], [7.77, 1.239, 8.101], [3.924, 9.448, 2.307], [5.086, 8.66, 7.4], [5.233, 4.254, 3.635], [9.098, 3.138, 6.448], [6.665, 4.344, 1.471], [2.465, 3.682, 5.852], [3.936, 9.56, 5.273], [10.926, 2.982, 9.749], [4.066, 0.813, 1.349], [9.242, 4.521, 0.401], [6.715, 9.742, 3.544], [0.477, 0.428, 9.555], [5.12, 6.515, 2.127], [10.227, 1.713, 1.324], [5.332, 1.838, 8.824], [1.445, 2.059, 7.856], [9.127, 5.838, 6.178], [0.732, 1.952, 4.127], [10.127, 10.331, 0.371], [7.527, 7.152, 4.564], [2.869, 2.877, 2.975], [8.219, 0.122, 1.877], [2.346, 2.061, 10.475], [3.996, 4.321, 1.278], [10.733, 10.71, 2.919], [3.266, 10.538, 7.691], [5.492, 7.666, 9.941], [7.396, 2.969, 10.419], [1.196, 3.936, 1.344], [2.426, 5.542, 3.042], [3.558, 6.509, 7.924], [6.459, 10.493, 9.456], [5.661, 0.123, 6.884], [4.676, 6.631, 5.394], [2.528, 6.557, 10.305], [7.69, 4.476, 4.373], [2.08, 8.008, 3.964], [8.77, 8.751, 2.692], [1.896, 10.445, 0.788], [5.926, 3.42, 6.163], [8.019, 9.898, 5.851], [9.948, 8.575, 5.13], [6.758, 9.21, 0.886], [1.833, 8.251, 6.557], [4.717, 5.106, 9.811], [6.656, 2.012, 4.107], [4.129, 9.723, 10.75], [2.42, 4.314, 8.705], [0.213, 4.823, 6.992], [7.22, 5.645, 10.364], [0.997, 8.621, 9.803], [9.773, 5.86, 3.591], [1.449, 10.385, 5.087], [6.277, 6.064, 7.96]], "Si": [[9.668, 4.497, 6.983], [9.845, 0.191, 1.685], [3.538, 10.381, 1.053], [5.968, 6.202, 9.545], [6.31, 0.607, 8.398], [2.551, 4.233, 2.152], [9.6, 9.789, 6.198], [5.293, 4.941, 2.162], [6.349, 3.523, 4.596], [8.518, 5.852, 4.612], [0.963, 7.137, 10.57], [7.628, 4.329, 0.165], [2.305, 9.023, 5.188], [1.119, 1.966, 9.484], [3.264, 5.559, 9.193], [4.488, 10.023, 6.776], [7.577, 9.705, 2.133]]}}, "structure_relaxed_by_dft": {"cubic_cell_side_angstrom": 11.048, "positions_angstrom": {"Al": [[0.218, 0.348, 4.395], [5.812, 9.247, 10.506], [8.145, 8.766, 4.424], [10.205, 4.579, 9.95], [5.078, 6.912, 6.972], [2.366, 2.436, 4.543], [0.613, 10.096, 10.668], [1.522, 3.727, 7.276]], "Ca": [[5.277, 7.964, 3.79], [3.247, 8.574, 8.886], [10.868, 7.319, 7.285], [2.644, 5.945, 5.176], [7.056, 3.576, 8.086], [1.056, 10.794, 7.347], [7.978, 1.26, 5.781], [10.828, 7.857, 3.036], [1.564, 1.62, 1.518], [9.065, 1.347, 10.059], [2.965, 7.373, 1.856], [10.264, 3.879, 2.42], [4.092, 2.152, 6.92], [4.946, 0.498, 3.542], [4.572, 2.451, 10.844]], "O": [[10.149, 0.217, 5.761], [0.8, 7.384, 1.05], [11.038, 6.125, 9.744], [3.527, 1.275, 5.04], [10.201, 9.419, 7.626], [9.148, 4.636, 8.533], [7.768, 1.23, 8.087], [3.903, 9.43, 2.325], [5.093, 8.639, 7.362], [5.191, 4.241, 3.63], [9.072, 3.129, 6.417], [6.653, 4.341, 1.486], [2.457, 3.686, 5.816], [3.929, 9.551, 5.253], [10.919, 2.966, 9.722], [4.064, 0.806, 1.343], [9.232, 4.487, 0.412], [6.705, 9.739, 3.552], [0.499, 0.422, 9.53], [5.102, 6.515, 2.13], [10.22, 1.709, 1.315], [5.327, 1.842, 8.794], [1.453, 2.049, 7.819], [9.087, 5.83, 6.183], [0.714, 1.97, 4.11], [10.1, 10.304, 0.36], [7.495, 7.146, 4.57], [2.851, 2.871, 2.941], [8.197, 0.13, 1.869], [2.376, 2.057, 10.437], [3.982, 4.326, 1.263], [10.69, 10.68, 2.927], [3.279, 10.53, 7.676], [5.483, 7.639, 9.908], [7.365, 2.944, 10.413], [1.184, 3.941, 1.302], [2.396, 5.531, 3.033], [3.572, 6.488, 7.903], [6.421, 10.46, 9.432], [5.663, 0.136, 6.855], [4.656, 6.621, 5.368], [2.531, 6.532, 10.281], [7.647, 4.475, 4.372], [2.068, 7.985, 3.968], [8.746, 8.729, 2.691], [1.88, 10.421, 0.796], [5.89, 3.4, 6.157], [7.993, 9.883, 5.856], [9.926, 8.56, 5.138], [6.722, 9.192, 0.896], [1.84, 8.267, 6.568], [4.726, 5.074, 9.783], [6.634, 2.007, 4.093], [4.102, 9.667, 10.738], [2.425, 4.292, 8.665], [0.208, 4.818, 6.975], [7.222, 5.625, 10.346], [1.008, 8.596, 9.769], [9.746, 5.848, 3.599], [1.45, 10.378, 5.065], [6.284, 6.038, 7.929]], "Si": [[9.638, 4.486, 6.974], [9.824, 0.189, 1.677], [3.521, 10.352, 1.058], [5.975, 6.177, 9.517], [6.302, 0.605, 8.377], [2.534, 4.233, 2.124], [9.574, 9.774, 6.207], [5.274, 4.936, 2.161], [6.314, 3.517, 4.589], [8.484, 5.843, 4.618], [0.969, 7.119, 10.546], [7.615, 4.308, 0.179], [2.303, 9.015, 5.179], [1.14, 1.959, 9.453], [3.271, 5.532, 9.17], [4.496, 10.009, 6.751], [7.556, 9.688, 2.134]]}}, "run_times": ["melt and quench on the learned potential PET-MAD-S 1.6 (with VASP's single points, to correct its pressure), 6 runs (96 to 103 atoms): 4,300 to 9,595 s each on 4 vCPUs (AMD EPYC, Intel Xeon).", "r²SCAN+rVV10 relaxation in VASP, 6 runs (96 to 103 atoms): 261 to 1,054 s each on 16 vCPUs (AMD EPYC, Intel Xeon).", "r²SCAN response to a field in VASP, 4 runs (96 to 103 atoms): 1,079 to 2,800 s each on 16 vCPUs (AMD EPYC, Intel Xeon).", "r²SCAN+rVV10 force constants in VASP, 4 runs (96 to 103 atoms): 420 to 845 s each on 16 vCPUs (AMD EPYC, Intel Xeon).", "r²SCAN+rVV10 elastic constants in VASP, 6 runs (96 to 103 atoms): 762 to 1,144 s each on 16 vCPUs (AMD EPYC, Intel Xeon).", "HSE06 levels in VASP, 4 runs (96 to 103 atoms): 206 to 269 s each on 16 vCPUs (AMD EPYC, Intel Xeon).", "r²SCAN optical spectrum in VASP, 4 runs (96 to 103 atoms): 555 to 1,009 s each on 16 vCPUs (AMD EPYC, Intel Xeon)."]}